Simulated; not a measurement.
{"formula": "HgCdSeS", "space_group": "R3m", "property": "quasiparticle band gap", "method": {"name": "G₀W₀ from HSE06, without phonons or spin–orbit coupling, but for the values that name the coupling", "program": "dft", "known_error": "In our tests on six crystals whose gaps in r²SCAN are too narrow to start from, G₀W₀ from HSE06 without spin–orbit coupling was 0.1 to 0.5 eV wider than the measured gap."}, "notes": ["For the gap with spin–orbit coupling, each band edge is moved as the coupling moves it in r²SCAN.", "The DFT code gives the quasiparticle levels, and our own scripts extrapolate them in plane waves and k-points and interpolate them onto a denser mesh of k-points.", "The remaining notes are on the crystal's structure and ground state.", "The ground state's two gaps alone don't show whether spin–orbit coupling has inverted the bands."], "structure": {"cell": {"a": 4.239, "c": 20.782}, "sites": [["Hg", "3a", 0, 0, 0], ["Cd", "3a", 0, 0, 0.4917], ["Se", "3a", 0, 0, 0.6192], ["S", "3a", 0, 0, 0.1227]], "relaxed_in": "r²SCAN+rVV10", "starting_structure": "a calculated one from the Alexandria database"}, "values": {"band_gap_eV": 1.0, "gap_type": "direct", "valence_top_at": "Γ", "conduction_bottom_at": "Γ", "least_direct_gap_eV": 1.0, "numerical_error_eV": 0.07, "quasiparticle_weight_at_valence_top": 0.76, "quasiparticle_weight_at_conduction_bottom": 0.79, "gap_between_the_same_states_in_HSE06_eV": 0.69, "gap_between_the_same_states_with_bare_exchange_eV": 5.5, "band_gap_with_spin_orbit_eV": 0.91, "least_direct_gap_with_spin_orbit_eV": 0.91}, "ground_state": {"method": "r²SCAN+rVV10", "program": "dft", "energy_above_hull_meV_per_atom": 37, "band_gap_eV": 0.17, "band_gap_with_spin_orbit_eV": 0.09, "magnetic_order": "none"}, "notes_on_the_results": {"notes": ["On 256 k-points, with the screening and the empty bands cut off at 100 eV, G₀W₀'s gap is an unconverged 0.79 eV. Extrapolating the mesh, from 108 and 256 points, changes that by +0.05 eV. Extrapolating the basis, by runs with harder PAW files and cutoffs of up to 400 eV on a coarser mesh, and by a remainder that is fitted to higher cutoffs in small cells, changes it by +0.16 eV. The numerical error is about ±0.07 eV, mostly from the basis.", "With the coupling, r²SCAN's least direct gap is 0.13 eV. Its bands are taken not to be inverted, since the states on the gap's two sides don't exchange their weights on the elements."]}, "run_times": {"this_property": ["G₀W₀@HSE06 quasiparticle energies with their ground state, 2 runs (4 atoms, 276 bands, 100 eV screening cutoff): 9 s (4 k-points) and 47 s (64 k-points) on 4 vCPUs (AMD EPYC).", "G₀W₀@HSE06 quasiparticle energies with their ground state, 4 runs (4 atoms): from 8 s (4 k-points, 550 bands, 165 eV screening cutoff) to 21 s (108 k-points, 276 bands, 100 eV screening cutoff) on 16 vCPUs (AMD EPYC), summing to 61 s.", "G₀W₀@HSE06 quasiparticle energies with their ground state (4 atoms, 256 k-points, 276 bands, 100 eV screening cutoff): 33 s on 60 vCPUs (Intel Xeon).", "r²SCAN+rVV10 single point with band energies, 2 runs (4 atoms, 242 k-points): 8 s (bands at 22 k-points) and 9 s (bands at 23 k-points) on 4 vCPUs (AMD EPYC).", "r²SCAN single point, 2 runs (4 atoms): 6 s (108 k-points) and 12 s (392 k-points) on 4 vCPUs (AMD EPYC).", "r²SCAN single point with band energies, 6 runs (4 atoms): from 5 s (242 k-points, bands at 1 k-point) to 20 s (242 k-points, bands at 150 k-points) on 4 vCPUs, summing to 58 s.", "r²SCAN+SOC single point with band energies, 2 runs (4 atoms, 196 k-points): 10 s (bands at 7 k-points) and 25 s (with a search for the band edges over many further k-points) on 4 vCPUs.", "r²SCAN+rVV10 single point with band energies (4 atoms, 242 k-points, bands at 1 k-point): 8 s on 4 vCPUs (AMD EPYC).", "Together these used 62 vCPU-minutes."]}}